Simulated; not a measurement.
{"formula": "CaMg2Ni9", "space_group": "R-3m", "property": "vacancy", "of": {"defect": "Mg vacancy", "ends_as": "Ni on Mg's site, 4.4 Å from a vacancy of Ni", "charge": 0}, "method": {"name": "r²SCAN supercell, relaxed in a fixed cell", "program": "dft", "known_error": "In 25 pure metals the vacancy's energy was 0.3 eV from the measured one on average and up to 1.1 eV off; no alloy or metallic compound was checked, and of magnetic compounds only two oxides, whose O vacancies were 0.3 and 0.9 eV too high."}, "notes": ["Those differ slightly, which adds to the error of any difference between the runs, and can by itself fail a check.", "It is in a ferromagnetic supercell of 48 atoms that repeats every 9.6 Å.", "In the compound the chemical potential of Mg is at most its element's, and wherever it is lower, the vacancy costs less by as much.", "The remaining notes are on the crystal's structure and ground state.", "r²SCAN can give a metal moments that are too large, or that the real one lacks, and can choose the wrong order."], "structure": {"cell": {"a": 4.821, "c": 23.338}, "sites": [["Ca", "3a", 0, 0, 0], ["Mg", "6c", 0, 0, 0.1434], ["Ni", "3b", 0, 0, 0.5], ["Ni", "6c", 0, 0, 0.3336], ["Ni", "18h", 0.1654, 0.8346, 0.2491]], "relaxed_in": "r²SCAN", "starting_structure": "a calculated one from the Materials Project"}, "values": {"formation_energy_with_its_atom_put_in_its_element_eV": 2.28, "the_same_with_no_atom_moved_eV": 2.72, "element_as": "hcp Mg (space group P6_3/mmc)", "change_of_net_moment_muB": 1.4}, "ground_state": {"method": "r²SCAN", "program": "dft", "energy_above_hull_meV_per_atom": 0, "magnetic_order": "ferromagnetic"}, "notes_on_the_results": {"notes": ["Relaxing moves the nearest atoms: 12 Ni by 0.03 Å inwards; 3 Mg by 0.07 Å inwards. One Ni atom moves into the empty site and leaves its own, so the defect is an antisite, 4.4 Å from a vacancy of Ni. The distances that shorten by 0.4 Å or more, to under 3.6 Å, are 3 Mg–Ni from 4.36 to 2.87 Å, 3 Ni–Ni from 4.79 to 2.78 Å, 6 Ni–Ni from 6.30 to 2.82 Å and 1 Ca–Ni from 7.79 to 3.42 Å.", "A learned potential (PET-OMat) gave DFT its first guess, and found no other low minimum by pushing the atoms around this vacancy. The potential also relaxed nearby atoms of other elements into the empty site. Only its lowest result was a further starting structure for DFT, with one Ni moved in from 4.4 Å away, though the nearest Ni lies at 2.8 Å. That led to the lowest form. A form with the site still empty could persist behind a barrier, which wasn't calculated. Such a search can miss a still lower form. Also relaxed: the same site from its first guess, 0.33 eV higher (its largest move is Mg's 0.15 Å)."]}, "run_times": {"this_property": ["The learned potential PET-OMat, relaxations of a supercell with a vacancy (47 atoms, 1 defect position): 27 s on 16 vCPUs (AMD EPYC).", "r²SCAN relaxation in a fixed cell (47 atoms, 3×3×3 k-mesh, spin-polarised, 4 steps): 57 s on 16 vCPUs (AMD EPYC).", "r²SCAN single point, 3 runs (spin-polarised): from 28 s (12 atoms, 864 k-points) to 2.9 min (47 atoms, 6×6×6 k-mesh) on 16 vCPUs (AMD EPYC), summing to 4.1 min.", "r²SCAN single point (12 atoms, 108 k-points, spin-polarised): 14 s on 4 vCPUs (AMD EPYC).", "r²SCAN relaxation in a fixed cell (47 atoms, 3×3×3 k-mesh, spin-polarised, 4 steps): 15 min on 4 vCPUs (Intel Xeon).", "r²SCAN relaxation in a fixed cell (48 atoms, 3×3×3 k-mesh, spin-polarised, 4 steps): 2.4 min on 16 vCPUs (Intel Xeon).", "r²SCAN single point (47 atoms, 3×3×3 k-mesh, spin-polarised): 46 min on 4 vCPUs (Intel Xeon).", "r²SCAN single point (47 atoms, 6×6×6 k-mesh, spin-polarised): 4.9 min on 16 vCPUs (Intel Xeon).", "r²SCAN single point, 2 runs (47 atoms, 3×3×3 k-mesh, spin-polarised): 2.6 to 2.9 min each on 4 vCPUs (Intel Xeon).", "Together these used 7.9 vCPU-hours.", "Its runs, timed or not, include those on the perfect crystal, but not any shared ones behind its element's energy.", "Besides those, the learned potential PET-OMat, relaxations with an atom of another element moved into the empty site: 5 min on 16 vCPUs (AMD EPYC), for 64 vacancies at once."]}}